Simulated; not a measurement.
{"formula": "Os", "space_group": "P6_3/mmc", "property": "formation and cohesive energy", "units": {"cohesive energy": "eV per atom"}, "notes": ["The measured volume is a single paper's, mostly at room temperature, and other papers' can differ from it by 1 or 2%.", "These energies are for 0 K, without zero-point motion, and without spin–orbit coupling unless their method names it.", "The starting structure is a measured one from the Crystallography Open Database, with 2 atoms in the primitive cell.", "A method without structure_from relaxed the crystal itself. Its time sums all of its runs on this crystal, with any search of magnetic orders. A method with structure_from starts from that ground state, whose runs its time leaves out, and so does one with relaxed_again_from, which then relaxes the crystal by its own method. Runs on elements and free atoms, which many crystals share, are mostly left out too. Machines differ, so like runs' times can differ severalfold. K-points are counted before symmetry."], "calculated": {"meta-GGAs": [{"method": "r²SCAN", "program": "our DFT code", "values": {"cohesive energy": 8.12}, "volume_above_measured_percent": 0.2, "vCPU_hours": 0.11, "longest_run": "Our DFT code, r²SCAN relaxation (2 atoms, 8,640 k-points, 4 steps): 33 s on 4 vCPUs (Intel Xeon)"}, {"method": "r²SCAN", "program": "VASP 6.6.1", "values": {"cohesive energy": 8.04}, "volume_above_measured_percent": 0.2}, {"method": "r²SCAN+rVV10", "program": "our DFT code", "values": {"cohesive energy": 8.6}, "volume_above_measured_percent": -0.5, "vCPU_hours": 0.13, "longest_run": "Our DFT code, r²SCAN+rVV10 relaxation (2 atoms, 9,216 k-points, 4 steps): 42 s on 4 vCPUs (Intel Xeon)"}]}}